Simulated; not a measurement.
{"series": "The resistance that guests add to the Σ11 (113)[1-10] symmetric tilt boundary of Al (fcc)", "what_changes": "the guest", "about": "These values are gathered from the members' own records, and the series may have further members that aren't given here. A pair of members is compared in the methods that have both. The methods disagree on it if two put it in opposite orders, each by more than any stated margin, and it's otherwise too close to tell if one is within that margin. Signs are counted likewise. A percentage is null where the mean size is within the margin. Agreement between methods doesn't show that they're right.", "quantities": [{"quantity": "the added specific resistance at 1.08 guests per nm², in fΩ m²", "methods_and_checks": ["Landauer transmission from plane-wave DFT, in r²SCAN, PBEsol and LAK (the meta-GGA of Lebeda, Aschebrock and Kümmel), across one flat, ordered boundary that r²SCAN relaxed from potentials' proposals. The resistance leaves out the perfect crystals' ballistic one. We found no usable measurement of what a known amount of an impurity adds to a boundary's resistance. On elemental metals' clean boundaries this method missed its lab check, as in earlier studies, since real polycrystals resisted up to several times as much. The guests are an ordered array, relaxed from the lowest site that a dilute search found."], "members": [{"member": "Cu", "note": "The clean boundary has 0.347 fΩ m² in r²SCAN. In r²SCAN and PBEsol and LAK this cell or the clean one lacks the second, refined self-consistent run, so their difference is less sure.", "r²SCAN": 0.02, "PBEsol": 0.019, "LAK": 0.019}, {"member": "F", "note": "The clean boundary has 0.347 fΩ m² in r²SCAN. In r²SCAN and PBEsol and LAK this cell or the clean one lacks the second, refined self-consistent run, so their difference is less sure.", "r²SCAN": 0.056, "PBEsol": 0.062, "LAK": 0.055}, {"member": "H", "note": "The clean boundary has 0.347 fΩ m² in r²SCAN. In r²SCAN and PBEsol and LAK this cell or the clean one lacks the second, refined self-consistent run, so their difference is less sure.", "r²SCAN": 0.012, "PBEsol": 0.011, "LAK": 0.011}, {"member": "Mg", "note": "The clean boundary has 0.347 fΩ m² in r²SCAN. In r²SCAN and PBEsol and LAK this cell or the clean one lacks the second, refined self-consistent run, so their difference is less sure.", "r²SCAN": 0.016, "PBEsol": 0.018, "LAK": 0.016}, {"member": "O", "note": "The clean boundary has 0.347 fΩ m² in r²SCAN. In r²SCAN and PBEsol and LAK this cell or the clean one lacks the second, refined self-consistent run, so their difference is less sure.", "r²SCAN": 0.035, "PBEsol": 0.043, "LAK": 0.035}, {"member": "Si", "note": "The clean boundary has 0.347 fΩ m² in r²SCAN. In r²SCAN and PBEsol and LAK this cell or the clean one lacks the second, refined self-consistent run, so their difference is less sure.", "r²SCAN": 0.002, "PBEsol": 0.002, "LAK": 0.002}, {"member": "Ti", "note": "The clean boundary has 0.347 fΩ m² in r²SCAN. In r²SCAN and PBEsol and LAK this cell or the clean one lacks the second, refined self-consistent run, so their difference is less sure.", "r²SCAN": 0.098, "PBEsol": 0.1, "LAK": 0.096}, {"member": "Zn", "note": "The clean boundary has 0.347 fΩ m² in r²SCAN. In r²SCAN and PBEsol and LAK this cell or the clean one lacks the second, refined self-consistent run, so their difference is less sure.", "r²SCAN": 0.009, "PBEsol": 0.009, "LAK": 0.009}], "agreement": {"margin": 0.01, "all methods": {"on_each_member's_sign": {"agree": 6, "disagree": 0, "too_close_to_tell": 2}, "on_each_pair's_order": {"agree": 20, "disagree": 0, "too_close_to_tell": 8}}, "PBEsol against r²SCAN": {"on_each_member's_sign": {"agree": 6, "disagree": 0, "too_close_to_tell": 2}, "on_each_pair's_order": {"agree": 20, "disagree": 0, "too_close_to_tell": 8}, "mean_difference": 0.002, "mean_absolute_difference_as_percent_of_the_mean_size": 8.1, "mean_absolute_difference_in_changes_between_members_as_percent_of_their_mean_size": 10.8}, "LAK against r²SCAN": {"on_each_member's_sign": {"agree": 6, "disagree": 0, "too_close_to_tell": 2}, "on_each_pair's_order": {"agree": 20, "disagree": 0, "too_close_to_tell": 8}, "mean_difference": -0.000625, "mean_absolute_difference_as_percent_of_the_mean_size": 2.0, "mean_absolute_difference_in_changes_between_members_as_percent_of_their_mean_size": 2.3}}}, {"quantity": "the added specific resistance at 2.52 guests per nm², in fΩ m²", "methods_and_checks": ["Landauer transmission from plane-wave DFT, in r²SCAN, PBEsol and LAK (the meta-GGA of Lebeda, Aschebrock and Kümmel), across one flat, ordered boundary that r²SCAN relaxed from potentials' proposals. The resistance leaves out the perfect crystals' ballistic one. We found no usable measurement of what a known amount of an impurity adds to a boundary's resistance. On elemental metals' clean boundaries this method missed its lab check, as in earlier studies, since real polycrystals resisted up to several times as much. The guests are an ordered array, relaxed from the lowest site that a dilute search found."], "members": [{"member": "Cu", "note": "The clean boundary has 0.347 fΩ m² in r²SCAN. In r²SCAN and PBEsol and LAK this cell or the clean one lacks the second, refined self-consistent run, so their difference is less sure.", "r²SCAN": 0.048, "PBEsol": 0.048, "LAK": 0.047}, {"member": "F", "note": "The clean boundary has 0.347 fΩ m² in r²SCAN. In r²SCAN and PBEsol and LAK this cell or the clean one lacks the second, refined self-consistent run, so their difference is less sure.", "r²SCAN": 0.138, "PBEsol": 0.15, "LAK": 0.139}, {"member": "H", "note": "The clean boundary has 0.347 fΩ m² in r²SCAN. In r²SCAN and PBEsol and LAK this cell or the clean one lacks the second, refined self-consistent run, so their difference is less sure.", "r²SCAN": 0.032, "PBEsol": 0.03, "LAK": 0.033}, {"member": "Mg", "note": "The clean boundary has 0.347 fΩ m² in r²SCAN. In r²SCAN and PBEsol and LAK this cell or the clean one lacks the second, refined self-consistent run, so their difference is less sure.", "r²SCAN": 0.04, "PBEsol": 0.046, "LAK": 0.038}, {"member": "O", "note": "The clean boundary has 0.347 fΩ m² in r²SCAN. In r²SCAN and PBEsol and LAK this cell or the clean one lacks the second, refined self-consistent run, so their difference is less sure.", "r²SCAN": 0.09, "PBEsol": 0.099, "LAK": 0.09}, {"member": "Si", "note": "The clean boundary has 0.347 fΩ m² in r²SCAN. In r²SCAN and PBEsol and LAK this cell or the clean one lacks the second, refined self-consistent run, so their difference is less sure.", "r²SCAN": 0.012, "PBEsol": 0.01, "LAK": 0.013}, {"member": "Ti", "note": "The clean boundary has 0.347 fΩ m² in r²SCAN. In r²SCAN and PBEsol and LAK this cell or the clean one lacks the second, refined self-consistent run, so their difference is less sure.", "r²SCAN": 0.267, "PBEsol": 0.258, "LAK": 0.266}, {"member": "Zn", "note": "The clean boundary has 0.347 fΩ m² in r²SCAN. In r²SCAN and PBEsol and LAK this cell or the clean one lacks the second, refined self-consistent run, so their difference is less sure.", "r²SCAN": 0.024, "PBEsol": 0.023, "LAK": 0.024}], "agreement": {"margin": 0.01, "all methods": {"on_each_member's_sign": {"agree": 7, "disagree": 0, "too_close_to_tell": 1}, "on_each_pair's_order": {"agree": 25, "disagree": 0, "too_close_to_tell": 3}}, "PBEsol against r²SCAN": {"on_each_member's_sign": {"agree": 7, "disagree": 0, "too_close_to_tell": 1}, "on_each_pair's_order": {"agree": 25, "disagree": 0, "too_close_to_tell": 3}, "mean_difference": 0.00162, "mean_absolute_difference_as_percent_of_the_mean_size": 6.3, "mean_absolute_difference_in_changes_between_members_as_percent_of_their_mean_size": 8.9}, "LAK against r²SCAN": {"on_each_member's_sign": {"agree": 8, "disagree": 0}, "on_each_pair's_order": {"agree": 25, "disagree": 0, "too_close_to_tell": 3}, "mean_difference": -0.000125, "mean_absolute_difference_as_percent_of_the_mean_size": 1.1, "mean_absolute_difference_in_changes_between_members_as_percent_of_their_mean_size": 1.5}}}, {"quantity": "the added specific resistance at 7.56 guests per nm², in fΩ m²", "methods_and_checks": ["Landauer transmission from plane-wave DFT, in r²SCAN, PBEsol and LAK (the meta-GGA of Lebeda, Aschebrock and Kümmel), across one flat, ordered boundary that r²SCAN relaxed from potentials' proposals. The resistance leaves out the perfect crystals' ballistic one. We found no usable measurement of what a known amount of an impurity adds to a boundary's resistance. On elemental metals' clean boundaries this method missed its lab check, as in earlier studies, since real polycrystals resisted up to several times as much. The guests are an ordered array, relaxed from the lowest site that a dilute search found."], "members": [{"member": "Cu", "note": "The clean boundary has 0.347 fΩ m² in r²SCAN. From its start at the searched site the grains slid by 0.6 Å, and neighbours' distances changed by up to 0.4 Å. So the boundary has changed its form, and the added resistance includes that. In r²SCAN and PBEsol and LAK this cell or the clean one lacks the second, refined self-consistent run, so their difference is less sure.", "r²SCAN": 0.137, "PBEsol": 0.146, "LAK": 0.141}, {"member": "F", "note": "The clean boundary has 0.347 fΩ m² in r²SCAN. From its start at the searched site the grains slid by 1.2 Å, and neighbours' distances changed by up to 0.9 Å. So the boundary has changed its form, and the added resistance includes that. In r²SCAN and PBEsol and LAK this cell or the clean one lacks the second, refined self-consistent run, so their difference is less sure.", "r²SCAN": 0.568, "PBEsol": 0.565, "LAK": 0.596}, {"member": "H", "note": "The clean boundary has 0.347 fΩ m² in r²SCAN. In r²SCAN and PBEsol and LAK this cell or the clean one lacks the second, refined self-consistent run, so their difference is less sure.", "r²SCAN": 0.091, "PBEsol": 0.082, "LAK": 0.094}, {"member": "Mg", "note": "The clean boundary has 0.347 fΩ m² in r²SCAN. In r²SCAN and PBEsol and LAK this cell or the clean one lacks the second, refined self-consistent run, so their difference is less sure.", "r²SCAN": 0.134, "PBEsol": 0.164, "LAK": 0.128}, {"member": "O", "note": "The clean boundary has 0.347 fΩ m² in r²SCAN. In r²SCAN and PBEsol and LAK this cell or the clean one lacks the second, refined self-consistent run, so their difference is less sure.", "r²SCAN": 0.411, "PBEsol": 0.415, "LAK": 0.425}, {"member": "Si", "note": "The clean boundary has 0.347 fΩ m² in r²SCAN. In r²SCAN and PBEsol and LAK this cell or the clean one lacks the second, refined self-consistent run, so their difference is less sure.", "r²SCAN": 0.05, "PBEsol": 0.045, "LAK": 0.052}, {"member": "Ti", "note": "The clean boundary has 0.347 fΩ m² in r²SCAN. In r²SCAN and PBEsol and LAK this cell or the clean one lacks the second, refined self-consistent run, so their difference is less sure.", "r²SCAN": 0.969, "PBEsol": 0.959, "LAK": 0.951}, {"member": "Zn", "note": "The clean boundary has 0.347 fΩ m² in r²SCAN. In r²SCAN and PBEsol and LAK this cell or the clean one lacks the second, refined self-consistent run, so their difference is less sure.", "r²SCAN": 0.062, "PBEsol": 0.063, "LAK": 0.061}], "agreement": {"margin": 0.01, "all methods": {"on_each_member's_sign": {"agree": 8, "disagree": 0}, "on_each_pair's_order": {"agree": 26, "disagree": 1, "too_close_to_tell": 1}}, "PBEsol against r²SCAN": {"on_each_member's_sign": {"agree": 8, "disagree": 0}, "on_each_pair's_order": {"agree": 27, "disagree": 0, "too_close_to_tell": 1}, "mean_difference": 0.00212, "mean_absolute_difference_as_percent_of_the_mean_size": 2.9, "mean_absolute_difference_in_changes_between_members_as_percent_of_their_mean_size": 4.0}, "LAK against r²SCAN": {"on_each_member's_sign": {"agree": 8, "disagree": 0}, "on_each_pair's_order": {"agree": 26, "disagree": 0, "too_close_to_tell": 2}, "mean_difference": 0.00325, "mean_absolute_difference_as_percent_of_the_mean_size": 3.1, "mean_absolute_difference_in_changes_between_members_as_percent_of_their_mean_size": 4.4}}}]}